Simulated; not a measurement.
{"formula": "SrCd3Cl8", "space_group": "R-3m", "property": "relaxed structure and formation energy", "method": {"name": "r²SCAN+rVV10", "program": "dft", "known_error": "On layered crystals in our tests, it missed measured formation enthalpies by 0.08 eV per atom and volumes by 1.9% on average. Its competing phases and elements may have used any of our builds. Put on one zero, their energies agreed within 0.13 meV per atom in nine of ten, but about one magnetic run in fifty ended in another state."}, "notes": ["A learned potential took the relaxation's first steps, and DFT finished it. No distortion of lower symmetry was looked for, except any that an order of spins or orbitals brings, so the crystal may be unstable against one.", "The hull is built from a list of measured and predicted phases of these elements, in the same method. Most of those were relaxed by a learned potential and then loosely by DFT, which in a few left the potential's cell as it was.", "A label such as Cl1 counts that element's sites, in the structure's order.", "The formation energy is relative to fcc Sr (ferromagnetic in r²SCAN+rVV10, unlike the real metal; the moments lower that metal by about 8 meV per Sr atom), hcp Cd and Cl₂ molecules.", "Our list of phases has no other structure of this formula, so none was compared.", "The gap of a halide in r²SCAN+rVV10 is typically 25 to 35% too narrow, by our tests."], "values": {"formation_energy_eV_per_atom": -1.757, "energy_above_hull_meV_per_atom": 48, "cohesive_energy_eV_per_atom": 3.13, "band_gap_eV": 3.99, "gap_is_direct": true, "least_direct_gap_eV": 3.99, "density_g_per_cm3": 3.74, "volume_Å3_per_atom": 26.21, "magnetic_order": "none", "dimensions_of_bonding": 2, "is_polar": false, "nearest_neighbours_Å": {"Cd–Cl": 2.63, "Sr–Cl": 2.85}, "neighbours": {"Sr": "6 Cl at 2.85 Å [SrCl₆ octahedron, angles 83 to 97°]", "Cd": "6 Cl (4 at 2.63 and 2 at 2.70 Å) [CdCl₆ octahedron, angles 84 to 96°]", "Cl1": "3 Cd at 2.70 Å", "Cl2": "2 Cd at 2.63 Å and 1 Sr at 2.85 Å"}, "shortest_distances_of_other_pairs_Å": {"Sr–Cd": 3.97, "Cd–Cd": 3.97}, "lowest_mixture_of_other_formulas": [{"formula": "CdCl2", "space_group": "R-3m", "share_of_atoms": 0.75, "formation_energy_eV_per_atom": -1.429, "structure_is_from": "the Materials Project"}, {"formula": "SrCl2", "space_group": "Pnma", "share_of_atoms": 0.25, "formation_energy_eV_per_atom": -2.932, "structure_is_by_analogy": true}], "energy_above_that_mixture_meV_per_atom": 48}, "structure": {"cell": {"a": 7.949, "c": 17.243}, "sites": [["Sr", "3a", 0, 0, 0], ["Cd", "9e", 0.5, 0, 0], ["Cl", "6c", 0, 0, 0.2504], ["Cl", "18h", 0.1542, 0.8458, 0.5838]], "relaxed_in": "r²SCAN+rVV10", "before_relaxation": {"source": "a calculated one from the Alexandria database", "space_group": "R-3m", "cell": {"a": 8.073, "c": 18.861}, "sites": [["Sr", "3a", 0, 0, 0], ["Cd", "9e", 0.5, 0, 0], ["Cl", "6c", 0, 0, 0.2577], ["Cl", "18h", 0.1549, 0.8451, 0.5901]]}}, "notes_on_the_results": {"notes": ["Through its 6 Cl, Sr shares edges with 6 Cd. Through its 6 Cl, Cd shares edges with 2 Sr and 4 Cd.", "The strongest bonds, judged by their lengths, form layers, and the shortest contact between those is Cl–Cl at 3.59 Å.", "The SrCl₂ in the mixture lies 9 meV per atom below a measured form, which is in space group Fm-3m (COD 1541509).", "No moments survive from a start with parallel spins.", "The band gap is direct, at Γ."]}, "run_times": {"relaxation_and_ground_state": ["The learned potential PET-MAD, first guess at the structure, which DFT may not use (12 atoms): 15 s on 4 vCPUs (Intel Xeon).", "r²SCAN+rVV10 single point (12 atoms, 3×3×3 k-mesh, spin-polarised): 11 s on 4 vCPUs (Intel Xeon).", "r²SCAN+rVV10 relaxation (12 atoms, 3×3×3 k-mesh, 6 steps): 19 s on 4 vCPUs (Intel Xeon).", "r²SCAN+rVV10 relaxation (12 atoms, 5×5×5 k-mesh, 2 steps): 5 s on 16 vCPUs (Intel Xeon).", "r²SCAN+rVV10 single point with band energies (12 atoms, 3×3×3 k-mesh, bands at 49 k-points): 7 s on 16 vCPUs (Intel Xeon).", "r²SCAN+rVV10 single point with band energies (12 atoms, 3×3×3 k-mesh, bands at 3 k-points): 10 s on 4 vCPUs (Intel Xeon).", "Together these used 6.9 vCPU-minutes."]}}